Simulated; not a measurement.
{"formula": "Ta2TeSe2", "space_group": "C2/m", "property": "optical response and colour of a metal", "method": {"name": "r²SCAN+rVV10", "program": "dft", "known_error": "In our tests on 21 metals, its reflectance near 633 nm missed the measured one by 4 percentage points in the median, but by 19 to 28 in copper, TiN and AuAl₂, and in an earlier test by 38 in VN."}, "notes": ["The spectrum is that of independent particles, without local fields or spin–orbit coupling. The free electrons' damping isn't calculated, but taken as 0.1 eV. The transitions between bands are smeared by 0.1 eV, and their lifetimes, which would smooth peaks and dips, are left out.", "A reflectance is a flat surface's at normal incidence, and the colour is that of its mirror reflection in daylight. They and ε are means over polarisations. The film is free-standing and has that mean ε, and the sunlight is AM1.5G. The sphere is far smaller than the wavelength, and a value for a range is a mean over photon energy. The dip is the lowest clear local minimum from 390 to 750 nm, and its place is only rough.", "Local fields would change ε most for light polarised perpendicular to its layers.", "The lowest plasmon is taken as the first energy at which ε₁ rises through zero with an ε₂ under 2, or under 5 if that zero is sharp. The strongest peak of energy loss can lie far higher. Over 8 eV ε₁ often grazes zero, so the plasmon can be many eV wide, and another zero could have counted. Its energy hasn't been tested against measurement."], "structure": {"cell": {"a": 13.998, "b": 3.323, "c": 11.705, "beta": 120.78}, "sites": [["Ta", "4i", 0.0794, 0, 0.1386], ["Ta", "4i", 0.2678, 0, 0.6147], ["Te", "4i", 0.0626, 0, 0.3667], ["Se", "4i", 0.2958, 0, 0.2706], ["Se", "4i", 0.4015, 0, 0.0307]], "relaxed_in": "r²SCAN+rVV10", "starting_structure": "a calculated one from the Open Quantum Materials Database"}, "values": {"unscreened_plasma_energy_of_free_electrons_eV": 1.7, "least_unscreened_plasma_energy_over_polarisations_eV": 1.31, "polarisation_of_plasmon_and_onset": "in the direction in which the crystal conducts best", "lowest_plasmon_eV": 20.13, "interband_onset_eV": null, "reflectance_percent": {"450 nm": 33, "550 nm": 36, "633 nm": 37, "650 nm": 38}, "permittivity_at_633_nm": {"ε1": 7.1, "ε2": 10}, "dip_in_reflectance": {"wavelength_nm": 390, "reflectance_percent": 31}, "interband_ε2": {"0.5 eV": 18, "0.75 eV": 14, "1 eV": 16, "1.25 eV": 9.7, "1.5 eV": 9.5, "2 eV": 10, "3 eV": 6.6, "5 eV": 10}, "colour_CIELAB": {"L*": 67, "a*": -2, "b*": 4, "C*": 4}, "sunlight_absorbed_by_an_opaque_piece_percent": 63, "daylight_through_a_10_nm_film_percent": 41, "width_of_hyperbolic_range_eV": 0.0, "absorption_of_a_small_sphere_in_water_um2_per_um3": {"400 to 700 nm": 11, "700 to 1350 nm": 5.1}, "mean_interband_ε2_from_800_to_2500_nm": 13}, "ground_state": {"method": "r²SCAN+rVV10", "program": "dft", "energy_above_hull_meV_per_atom": 41, "magnetic_order": "none"}, "notes_on_the_results": {"notes": ["The free electrons' plasma energy is 1.70 eV (2.1 along b, 1.6 at 8° from c and 1.3 nearly perpendicular to the bc plane). The plasmon is given for light polarised in the direction in which the crystal conducts best. That polarisation's ε₁ first rises through zero at 0.56 eV, but with an ε₂ of 15 that is too damped to count as a plasmon. The lowest zero that is sharp, or has little loss, is the plasmon at 20.13 eV.", "Up to 8 eV, the mean ε₂ of the transitions between bands has a local peak of 11 at 4.8 eV. For light polarised in the direction in which the crystal conducts best, the ε₂ of the transitions between bands is already over 1 at 0.3 eV, the lowest energy that is looked at, so no onset is given. A clear window, in which it stays under 1 just above the plasmon, is looked for only where the plasmon lies under 5 eV.", "At 633 nm, by axis, ε is 4.3 + 18i along b, 7.8 + 9.2i at 7° from c and 9.2 + 4.4i nearly perpendicular to the bc plane. Depending on the polarisation, the reflectance runs from 27 to 48%, a contrast of 21 points.", "The absorption of a small sphere of it in water has no strong, clear peak between 0.5 and 5 eV, but rises to 33 μm² per μm³ by 5 eV. The sphere's plasmon needs ε₁ near −3.5 and a small ε₂.", "From 5.35 eV to 7.06 eV, ε₁ is negative for one polarisation and positive for another, and that is the widest of several such stretches. But to count as hyperbolic it has to be larger in size than ε₂ in both, and no such range is 0.05 eV wide. Within that stretch it comes nearest at 5.96 eV, where ε is −2.1 + 8.9i along b and 7.8 + 10i along a."]}, "run_times": {"this_property": ["r²SCAN+rVV10 single point with independent-particle optics (10 atoms, 300 k-points, 161 bands, k·p interpolation between the k-points): 50 s on 16 vCPUs (AMD EPYC)."]}}